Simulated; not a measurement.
{"formula": "In2Te3", "space_group": "Imm2", "property": "relaxed structure and ground state", "method": {"name": "RPBE", "program": "dft", "in_general": "The crystal is relaxed with density functional theory in a plane-wave PAW code, using RPBE, a GGA functional, with spin. DFT starts from a learned potential's guess (PET-MAD or PET-OMat) where that lies near the starting structure, and from the starting structure too where the guess goes far. A few collinear magnetic orders are tried wherever a moment survives, and the relaxation keeps the starting symmetry unless such an order lowers it. All this is at 0 K, for perfectly ordered crystals, without zero-point energy, spin–orbit coupling, a Hubbard U or long-range dispersion forces.", "caveats": ["Spin–orbit coupling, which is left out, may narrow or close this gap. In our tests on 257 tellurides, pooled over methods from PBE and r²SCAN to hybrids and G₀W₀, it took 0.2 eV off the gap in the median, and up to 0.6.", "The real crystal is zinc blende with a third of its In sites empty, at random or in a large superstructure. This is a small ordered model of it, in Imm2."]}, "structure": {"cell": {"a": 4.548, "b": 13.802, "c": 6.683}, "sites": [["In", "4d", 0, 0.1611, 0], ["Te", "2a", 0, 0, 0.2511], ["Te", "4d", 0, 0.341, 0.2248]], "relaxed_in": "RPBE", "starting_structure": "a calculated one from the Materials Project", "before_relaxation": {"space_group": "Imm2", "cell": {"a": 4.474, "b": 13.414, "c": 6.449}, "sites": [["In", "4d", 0, 0.1613, 0], ["Te", "2a", 0, 0, 0.2669], ["Te", "4d", 0, 0.3476, 0.2166]]}}, "values": {"volume_Å3_per_atom": 41.95, "density_g_per_cm3": 4.85, "formation_energy_eV_per_atom": -0.345, "band_gap_eV": 0.21, "least_direct_gap_eV": 0.29, "magnetic_order": "none"}, "notes_on_the_results": {"notes": ["Relaxed In₂Te₃: space group Imm2, 5 atoms in the primitive cell, 41.95 Å³ per atom, 4.85 g/cm³", "Neighbours: In has 4 Te (1 at 2.79, 1 at 2.90 and 2 at 2.92 Å) [InTe₄ tetrahedron, angles 102 to 112°]. Te1 has 2 In at 2.79 Å (106° apart). Te2 has 3 In (1 at 2.90 and 2 at 2.92 Å).", "Formation energy: −0.345 eV per atom, from tetragonal In (space group I4/mmm) and trigonal Te (space group P3_121).", "Magnetism: no moments survive from a start with parallel spins.", "Band gap (RPBE): 0.21 eV, indirect, from the zone-boundary point k = (0, 1, 0) to Γ. The least direct gap is 0.29 eV, at Γ. Spin–orbit coupling, which is left out, may narrow or close this gap. In our tests on 257 tellurides, pooled over methods from PBE and r²SCAN to hybrids and G₀W₀, it took 0.2 eV off the gap in the median, and up to 0.6. Here k is in the reciprocal axes of the conventional cell."]}, "run_times": {"this_calculation": ["The learned potential PET-MAD, first guess at the structure, which DFT may not use (5 atoms): 16 s on 4 vCPUs (AMD EPYC).", "RPBE single point, 3 runs (5 atoms): from 3 s (72 k-points, light settings) to 23 s (72 k-points, spin-polarised, light settings) on 4 vCPUs (Intel Xeon), summing to 36 s.", "RPBE relaxation, 2 runs (5 atoms): 17 s (192 k-points, 2 steps) and 78 s (120 k-points, 13 steps) on 4 vCPUs (Intel Xeon).", "RPBE single point with band energies, 2 runs (5 atoms, 120 k-points): 7 s (bands at 14 k-points) and 18 s (bands at 116 k-points) on 4 vCPUs (Intel Xeon).", "Together these used 11 vCPU-minutes."]}}